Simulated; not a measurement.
{"formula": "Sc2Pd3Cu", "space_group": "P-3m1", "property": "lattice thermal conductivity", "of": {"temperature_K": 600}, "method": {"name": "the phonons' Boltzmann equation by relaxation times, with three-phonon and isotope scattering but none by electrons, and wave-like tunnelling between branches, on forces from r²SCAN", "program": "The DFT code and phono3py 4.13, with our own scripts for the force constants", "known_error": "In our tests near 300 K, some in PBEsol, crystals that were too anharmonic for this method or had imaginary modes came out at 0.3 to 4 times the measured value."}, "notes": ["The crystal is taken as perfectly ordered, and any mixing of its elements on one kind of site, as in a solid solution, would usually lower the conductivity, and greatly if their masses differ widely.", "As calculated, the crystal has no gap, or one of under 0.1 eV. Heat that electrons carry, which is most of a good metal's, is left out, and so is their scattering of phonons.", "Wavevectors q are in the reciprocal axes of the conventional cell."], "caution": "Some of these results are doubtful; see the notes after them.", "values": {"conductivity_W_per_m_K": null}, "structure": {"cell": {"a": 4.508, "c": 11.02}, "sites": [["Sc", "1a", 0, 0, 0], ["Sc", "1b", 0, 0, 0.5], ["Sc", "2d", "1/3", "2/3", 0.1872], ["Pd", "2c", 0, 0, 0.2532], ["Pd", "2d", "1/3", "2/3", 0.4274], ["Pd", "2d", "1/3", "2/3", 0.918], ["Cu", "2d", "1/3", "2/3", 0.6691]], "relaxed_in": "r²SCAN", "starting_structure": "a calculated one from the Alexandria database"}, "ground_state": {"method": "r²SCAN", "program": "dft", "energy_above_hull_meV_per_atom": 61, "magnetic_order": "none"}, "notes_on_the_results": {"notes": ["The conductivity isn't settled, since the fitted force constants give imaginary phonons, among them one of 24i cm⁻¹ at q = (0, 2/13, 2/5) (in the Brillouin zone of P-3m1), with 72% of its kinetic energy on Pd, 18% on Sc and 10% on Cu, so the crystal may be unstable at 0 K in this method, though the fit's error can be as large in a soft mode.", "With the imaginary modes simply left out, phono3py gives 0.49 W/(m K) at 600 K, as a mean over directions, with principal values from 0.44 to 0.51. That is by relaxation times and tunnelling, and without four-phonon scattering. It may be far off, and counts as no value. In our test in DFT, five real crystals with modes of up to 110i cm⁻¹ came out at 0.3 to 1.9 times their measured conductivities.", "Its harmonic spectrum, by frozen waves, leaves it unsettled whether any mode is imaginary. The lowest came out at 8i cm⁻¹ at q = (0, 0, 1/3)."]}, "run_times": {"this_property": ["Drawing of randomly displaced supercells: 1 s on 4 vCPUs (AMD EPYC).", "r²SCAN single point, 94 runs: from 28 s (36 atoms, 24 k-points) to 8.0 min (60 atoms, 64 k-points) on 16 vCPUs, summing to 3.4 h.", "phono3py, harmonic phonons, after a fit of force constants to given forces (12 atoms, 845 q-points): 50 s on 16 vCPUs (AMD EPYC).", "phono3py, phonon Boltzmann transport by relaxation times with three-phonon scattering, after a fit of force constants to given forces (12 atoms, 845 q-points): 2.8 min on 16 vCPUs (AMD EPYC).", "Together these used 56 vCPU-hours."]}}